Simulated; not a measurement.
{"formula": "HfSi", "space_group": "Pnma", "property": "relaxed structure and ground state", "method": {"name": "optB86b-vdW", "program": "VASP 6.6.1", "in_general": "The crystal is relaxed with density functional theory in VASP, a plane-wave PAW code, using optB86b-vdW, a nonlocal van der Waals functional, with spin. DFT starts from a learned potential's guess (PET-MAD or PET-OMat) where that lies near the starting structure, and from the starting structure too where the guess goes far. A few collinear magnetic orders are tried wherever a moment survives, and the relaxation keeps the starting symmetry unless such an order lowers it. All this is at 0 K, for perfectly ordered crystals, without zero-point energy, spin–orbit coupling or a Hubbard U. VASP gives the energies, forces and stresses, and our own optimiser moves the atoms and the cell, with the stress corrected for the finite cutoff."}, "structure": {"cell": {"a": 6.873, "b": 3.775, "c": 5.23}, "sites": [["Hf", "4c", 0.1753, 0.25, 0.1259], ["Si", "4c", 0.0438, 0.25, 0.6409]], "relaxed_in": "optB86b-vdW", "starting_structure": "a measured one from the Crystallography Open Database", "before_relaxation": {"space_group": "Pnma", "cell": {"a": 6.889, "b": 3.772, "c": 5.223}, "sites": [["Hf", "4c", 0.178, 0.25, 0.124], ["Si", "4c", 0.04, 0.25, 0.63]]}}, "values": {"volume_Å3_per_atom": 16.96, "density_g_per_cm3": 10.11, "formation_energy_eV_per_atom": -0.815, "band_gap_eV": 0.0, "magnetic_order": "none"}, "measured": ["Measured at an unlisted temperature: a = 6.889 Å, b = 3.772 Å and c = 5.223 Å (Russian Metallurgy, page 128, 1969; COD 1538648). The relaxed volume is the same. In the measured cell, the relaxed fractional coordinates put every atom within 0.07 Å of its measured place."], "notes_on_the_results": {"notes": ["Relaxed HfSi: space group Pnma, 8 atoms in the primitive cell, 16.96 Å³ per atom, 10.11 g/cm³", "Neighbours: Hf has 7 Si at 2.69 to 2.89 Å and 6 Hf (2 at 3.33 and 4 at 3.38 Å). Si has 2 Si at 2.47 Å and 7 Hf at 2.69 to 2.89 Å.", "Formation energy: −0.815 eV per atom, from hcp Hf (space group P6_3/mmc) and Si (space group Fd-3m).", "Magnetism: no moments. No lower state came from starting with parallel spins.", "Band gap (optB86b-vdW): none, as the valence and conduction bands overlap, by at least 0.56 eV. The density of states at the Fermi level, averaged over about 0.1 eV, is 0.20 per eV per atom."]}, "run_times": {"this_calculation": ["VASP, optB86b-vdW single point, 4 runs (8 atoms): from 17 s (168 k-points, light settings) to 64 s (360 k-points) on 16 vCPUs, summing to 2.2 min.", "The learned potential PET-OMat, finite-difference Hessian to precondition DFT's relaxation, 2 runs (8 atoms): 8 s each on 4 vCPUs (Intel Xeon).", "VASP, optB86b-vdW relaxation, 2 runs (8 atoms): 62 s (144 k-points, 4 steps) and 1.9 min (360 k-points, 3 steps) on 16 vCPUs (AMD EPYC).", "VASP, optB86b-vdW single point with band energies (8 atoms, 336 k-points, bands at 758 k-points): 3.1 min on 16 vCPUs (Intel Xeon).", "Together these used 2.2 vCPU-hours."]}}